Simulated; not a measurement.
{"formula": "Y3Ga5O12", "space_group": "Ia-3d", "property": "the elastic constants, and the bulk, shear and Young's moduli", "method": {"name": "small strains, starting from the crystal as relaxed in MS2", "program": "VASP 6.6.1", "run_in": "MS2", "as_run": ["VASP strained the relaxed crystal, in MS2."], "in_general": "The cell is strained slightly along each independent direction, its atoms are relaxed, and the elastic constants are read from the stresses, in the ground state's own method and magnetic order. The moduli are Hill's means for a dense polycrystal at 0 K. They say how a perfect crystal gives at first, and nothing of when it yields or breaks. Our DFT code, VASP or ABINIT gives the forces and stresses, and our own scripts fit the constants to them. Outside our DFT code they also relax the atoms, and they correct VASP's stress for its cutoff."}, "notes": ["VASP strained the relaxed crystal, in MS2."], "values": {"bulk_modulus_in_GPa": 171, "shear_modulus_in_GPa": 85, "Young's_modulus_in_GPa": 219}, "structure": {"cell": {"a": 12.296}, "sites": [["Y", "24c", 0.125, 0, 0.25], ["Ga", "16a", 0, 0, 0], ["Ga", "24d", 0.375, 0, 0.25], ["O", "96h", 0.0271, 0.0557, 0.65]], "relaxed_in": "MS2", "starting_structure": "a measured one from the Crystallography Open Database"}, "notes_on_the_results": {"notes": ["Elastic constants in GPa (atoms relaxed under strains of about 1%): C₁₁ = 277, C₁₂ = 119, C₄₄ = 89.2.", "A polycrystal, by Hill's mean: bulk modulus 171 GPa, shear modulus 84.9 GPa, Young's modulus 219 GPa, Poisson's ratio 0.29."]}, "run_times": {"this_calculation": ["The learned potential PET-OMat, finite-difference Hessian to precondition DFT's relaxation, 2 runs (80 atoms): 30 to 31 s each on 4 vCPUs (Intel Xeon).", "VASP, MS2 relaxation in a fixed cell for the elastic constants, 2 runs (80 atoms, 3×3×3 k-mesh): 48 min (3 steps) and 1.7 h (4 steps) on 32 vCPUs.", "Together these used 79 vCPU-hours."]}}